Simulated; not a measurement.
{"defect": "a vacancy of O", "place": "9.2 Å from the electrode's outer plane at interface 1, in the amorphous SiO₂", "stack": "amorphous SiO₂ between Mo(110) electrodes with 1.8 more O per nm²", "series": ["A vacancy of O, in a stack of amorphous SiO₂ between Mo(110) electrodes with 1.8 more O per nm², by its depth", "A vacancy of O in the middle of the oxide, for amorphous SiO₂ between electrodes, by the electrode"], "model": "The clean cell has 210 atoms and an area of 112 Å², with sides of 10.3 and 10.9 Å. It repeats the electrode and the oxide with no vacuum, so it's a shorted capacitor with two interfaces, whose outer planes of metal are 19.5 Å apart. The electrode is 5 atomic planes of bcc Mo(110). It has r²SCAN's lattice. The oxide has 2 O atoms beyond its formula for each interface. The learned potential PET-MAD melted the oxide and cooled it over 19 ps to its bulk's density, with springs that kept the electrode whole, the silica fully bonded and the layers from mixing. r²SCAN took the lowest of 2 such stacks, tried 14 local disturbances on it (none of the last round lowered it by over 0.06 eV), and relaxed its atoms and period. It is one model, and a real interface has many structures. A barrier comes from a straight line through the oxide's inner potentials, extended towards the metal, though in a glass they can bend. ", "method": "Plane-wave PAW DFT, with waves that fade out about a cutoff of 510 eV and end at 561, a shifted 2×2×1 k-mesh and 0.2 eV of Gaussian smearing, extrapolated to none. The meta-GGA r²SCAN and the screened hybrid HSE06 each relaxed all the atoms, and the meta-GGA LAK is a single point on r²SCAN's structures. Each functional's last run had a search for lower electronic states, and a free spin unless a note says otherwise. A hybrid gives the oxide the widest gap of these, and is the least suited to the metal. The learned potential PET-MAD relaxed 15 starts at this site. r²SCAN relaxed 4 of the resulting forms and the unrelaxed site, and then the lowest with its ions moved as for a higher and a lower charge. HSE06 began from r²SCAN's lowest, from any near rival of another charge, from the unrelaxed site, and with those moves if a level lay near the Fermi level. Before r²SCAN's lowest form was chosen, another learned potential relaxed 64 distortions of the best so far, which gave no new form to try. The lattice is the clean stack's. Every formation energy includes r²SCAN's step to a 4×4×1 mesh, which is −0.04 eV. The oxide's band edges are its bulk's in the same functional, lined up by the potential at its inner atoms. A glass's lie in the tails of its bands. The cell is neutral, so any charge on the defect comes from the electrodes, whose Fermi level sets it. Every value is for this cell's 8.9 × 10¹³ defects per cm², with no correction to a lone defect. Inside the oxide that density favours smaller charges, lowers a positive defect's levels and raises a negative one's. No value has vibrations or temperature.", "known_errors": "Against 10 measured barriers for electrons, in stacks with stoichiometric interfaces, HSE06 was 1.34 eV off on average (42% of their size), mostly too low. That failed our check, as it did no better between like cases than predicting no change. Against 8 measured barriers for electrons, in stacks with oxidised interfaces, HSE06 was 0.80 eV off on average (25% of their size), mostly too low. That failed our check, as it did no better between like cases than predicting no change. A defect's shift of the barrier had the measured sign in 9 of 9 cases in HSE06, as a median over sites, though 7 of those medians were under 0.1 eV. No formation energy or size of a shift was checked. Where this model's barriers differ from a real gate's, a defect inside the oxide can take another charge there, and its energy differs by about its charge times that. In r²SCAN, doubling the cell's area (at one k-point) lowered the formation energies of charged defects inside the oxide by 0.07 to 0.21 eV in HfO₂ (four cases, averaging 3.5% of their mean size) and by 0.4 to 0.5 eV in SiO₂ (three, 23%). It moved two in amorphous Al₂O₃ by −0.1 and +0.7 eV, the second of which had rebuilt the small cell's glass, and two at an interface by up to 0.06 eV. A harder search, from other random starts, agreed within 0.02 eV in 22 of 23 sampled cases, and lowered one O vacancy in a glass by 1.4 eV (23%). Both used only PET-MAD. Further starts from another learned potential lowered 5 of 50 cases by over 0.1 eV, by a median of 0.4 eV (19%) and up to 4.8, and the method says whether this case had those. No search annealed, so a lower form can still be missed, above all in a glass.", "notes": ["In r²SCAN the bonding also changed over 5 Å from the defect (Mo7–O154 and Mo11–O122), which is particular to this model, and the bands' shifts include that dipole."], "conventions": "A formation energy exchanges atoms with O₂ molecules. Edges and peaks count from the Fermi level, and the near atoms' places from the defect, with z rising through the oxide from interface 1 to 2. The barrier runs from the Fermi level to the oxide's conduction edge, and HSE06's is for its own relaxed stack. The bands' shift fades towards a far electrode because the two are shorted. A peak is one in the density of Kohn–Sham states on the oxide's atoms near the defect, between −5 and +2.8 eV, and isn't a charge transition level. An orbital of both spins that lay wholly on those atoms would count as two states. The defect's charge state counts from the clean site, and is inferred from the count of electrons, the spin and the electrode's gain of Bader electrons, where those agree. Other charge states are given if they were found within 0.7 eV in r²SCAN, or 0.35 in HSE06. The electrode's gain is a tenth to four fifths of the charge, since the oxide's polarisation offsets part of it, and its outer layer can take part. The energy of moving this site's O atom elsewhere is the vacancy's formation energy plus that of the O in its new place, in a separate cell with r²SCAN's structure, so the two don't interact. A negative scavenging energy means that the electrode's interior would take it. An O that is added at the interface often takes another's site and pushes that one along it or into the oxide, so its energy depends on this model's structure.", "the_site_in_the_clean_stack_in_r²SCAN": [{"atom": "O103", "bonds_angstrom": ["Si 1.63", "Si 1.65"], "bader_charge": -1.67}], "formation_energy_eV": {"HSE06": 6.29, "LAK": 6.17, "r²SCAN": 6.35}, "inferred_charge_state": {"HSE06": "0", "LAK": "0", "r²SCAN": "0"}, "scavenging_energies_eV": {"between the electrode's inner atoms": {"HSE06": 5.68, "LAK": 5.15, "r²SCAN": 5.39}}, "moving_its_O_to_the_nearer_interface_eV": {"HSE06": 2.33, "LAK": 2.1, "r²SCAN": 2.23}, "electron_barrier_of_the_clean_interface_eV": {"HSE06": 2.97, "LAK": 2.46, "r²SCAN": 2.7}, "agreement_of_the_functionals": {"formation_energy": "the same sign in all, with a spread of 0.18 eV, or 3% of its mean size"}, "relaxed_structure": {"HSE06": {"bonds_angstrom": {"Si131": {"O129": 1.64, "O155": 1.68, "O113": 1.68}, "Si89": {"O172": 1.62, "O196": 1.63, "O169": 1.67}}, "distances_across_the_vacancy_angstrom": {"Si131–Si89": {"now": 2.69, "clean": 3.1}}, "largest_move_of_a_host_atom_angstrom": {"within 5 Å": 0.22, "beyond": 0.29}, "near_atoms_angstrom": {"Si89": [0.8, 0.72, 0.94], "Si131": [-1.45, -0.31, -0.1], "O196": [0.69, 2.32, 0.63], "O129": [-1.58, -1.57, -1.14], "O172": [0.31, 0.5, 2.47], "O169": [2.42, 0.3, 0.93], "O113": [-2.38, -0.58, 1.27], "O155": [-2.66, 0.72, -0.65], "Si81": [-3.53, 0.51, 0.75], "Si121": [-0.66, 0.87, 3.69], "O97": [1.89, -3.45, -0.88], "Si140": [1.39, 3.79, 0.58], "Si116": [-2.93, -2.4, -1.61], "O166": [-3.4, 1.91, 1.5], "Si188": [3.87, 0.1, 1.73], "O197": [-1.65, 2.12, 3.43], "O102": [-1.52, -0.4, 4.13]}}, "r²SCAN": {"bonds_angstrom": {"Si131": {"O129": 1.64, "O155": 1.69, "O113": 1.69}, "Si89": {"O172": 1.62, "O196": 1.63, "O169": 1.68}}, "distances_across_the_vacancy_angstrom": {"Si131–Si89": {"now": 2.69, "clean": 3.1}}, "new_bonds_between_host_atoms_angstrom": {"Mo7–O154": 2.27, "Mo11–O122": 2.52}, "largest_move_of_a_host_atom_angstrom": {"within 5 Å": 0.24, "beyond": 0.59}}}, "other_minima_without_the_electronic_search": {"r²SCAN": [{"eV_higher": 0.08}]}, "electrons": {"HSE06": {"oxide_edges_nearest_the_defect_in_the_clean_stack_eV": {"valence": -4.59, "conduction": 2.88}, "those_edges_as_the_layer_of_defects_shifts_them_eV": {"valence": -4.59, "conduction": 2.88}, "peaks_that_it_adds_in_that_gap": [{"eV": -4.48, "state": "filled", "states_on_the_near_atoms": 0.5, "mostly_on": ["O155", "O113", "O166"]}, {"eV": -3.95, "state": "filled", "states_on_the_near_atoms": 1.8, "mostly_on": ["Si131", "Si89", "O172"]}, {"eV": 2.27, "state": "empty", "states_on_the_near_atoms": 1.8, "mostly_on": ["Si89", "Si131", "O169"]}], "bader_electrons_gained_by_the_electrode": 0.01, "bader_charges": {"Si131": 2.42, "Si89": 2.59}, "their_changes_from_the_clean_stack": {"Si131": -0.89, "Si89": -0.76}, "spin_on_the_near_atoms_muB": 0.0, "shift_of_the_oxide's_bands_eV_by_distance_from_that_interface": {"4 Å": 0.01, "7 Å": 0.0, "10 Å": 0.0, "13 Å": 0.01, "16 Å": 0.01}}, "LAK": {"oxide_edges_nearest_the_defect_in_the_clean_stack_eV": {"valence": -3.83, "conduction": 2.39}, "those_edges_as_the_layer_of_defects_shifts_them_eV": {"valence": -3.86, "conduction": 2.36}, "peaks_that_it_adds_in_that_gap": [{"eV": -3.62, "state": "filled", "states_on_the_near_atoms": 2.6, "mostly_on": ["O155", "Si131", "Si89", "O113"]}, {"eV": 2.01, "state": "empty", "states_on_the_near_atoms": 1.8, "mostly_on": ["Si89", "Si131", "O169"]}], "bader_electrons_gained_by_the_electrode": -0.01, "bader_charges": {"Si131": 2.44, "Si89": 2.62}, "their_changes_from_the_clean_stack": {"Si131": -0.91, "Si89": -0.78}, "spin_on_the_near_atoms_muB": 0.0, "shift_of_the_oxide's_bands_eV_by_distance_from_that_interface": {"4 Å": 0.0, "7 Å": -0.02, "10 Å": -0.05, "13 Å": -0.04, "16 Å": -0.01}}, "r²SCAN": {"oxide_edges_nearest_the_defect_in_the_clean_stack_eV": {"valence": -3.73, "conduction": 2.64}, "those_edges_as_the_layer_of_defects_shifts_them_eV": {"valence": -3.76, "conduction": 2.6}, "peaks_that_it_adds_in_that_gap": [{"eV": -3.5, "state": "filled", "states_on_the_near_atoms": 2.6, "mostly_on": ["Si131", "O155", "Si89", "O113"]}, {"eV": 1.97, "state": "empty", "states_on_the_near_atoms": 1.8, "mostly_on": ["Si89", "Si131", "O169"]}], "bader_electrons_gained_by_the_electrode": -0.01, "bader_charges": {"Si131": 2.42, "Si89": 2.59}, "their_changes_from_the_clean_stack": {"Si131": -0.9, "Si89": -0.77}, "spin_on_the_near_atoms_muB": 0.0, "shift_of_the_oxide's_bands_eV_by_distance_from_that_interface": {"4 Å": 0.0, "7 Å": -0.02, "10 Å": -0.05, "13 Å": -0.04, "16 Å": -0.01}}}, "run_times": ["search of the defect's forms with the learned potential PET-MAD, 3 runs (209 to 211 atoms): 148 to 293 s each on 16 vCPUs (AMD EPYC, Intel Xeon).", "relaxation with r²SCAN, 24 runs (209 to 211 atoms): 91 to 789 s each on 16 vCPUs (AMD EPYC, Intel Xeon).", "single point with r²SCAN, 8 runs (209 to 211 atoms): 235 to 983 s each on 16 vCPUs (AMD EPYC).", "relaxations with a learned potential, and not DFT, 3 runs (209 to 211 atoms): 9 to 12 s each on one shared H100.", "single point with HSE06, 4 runs (209 to 211 atoms): 164 to 193 s each on one H200.", "relaxation with HSE06, 3 runs (209 to 210 atoms): 43 to 51 s each on one H100.", "relaxation with HSE06 (210 atoms): 28 s on one H200.", "single point with LAK, 4 runs (209 to 211 atoms): 1,260 to 1,792 s each on 16 vCPUs (AMD EPYC, Intel Xeon).", "survey of an interstitial's places with the learned potential PET-MAD, 2 runs (211 atoms): 78 to 143 s each on 16 vCPUs (AMD EPYC, Intel Xeon).", "single point with PBEsol, 3 runs (210 to 211 atoms): 340 to 448 s each on 16 vCPUs (AMD EPYC).", "single point with HSE06 (211 atoms): 387 s on one H100."]}